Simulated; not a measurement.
{"material": "amorphous In₄₃Al₂₈Sn₂₁Zn₈ oxide", "family": "amorphous oxide semiconductors", "design": {"base": "In", "second": "Zn", "second_percent": 8, "third": "Al", "third_percent": 28, "fourth": "Sn", "fourth_percent": 21}, "nominal_atomic_percent": {"Al": 10.92, "In": 16.76, "O": 61.01, "Sn": 8.19, "Zn": 3.12}, "method": "One cell of this glass, which learned potentials quenched from the melt and DFT then relaxed. One cell's values scatter about the glass's. Springs kept the hot anions from pairing. So fast a quench leaves more disorder than a real glass has, and the composition may really crystallise or unmix. VASP then calculated the cells in r²SCAN+rVV10 at one k-point, without spin. A cell counts as relaxed if no force is over 0.15 eV/Å. A learned potential proposes how the ions follow a strain or a field, and directions in which it slides are pinned. That can leave one cell's modulus a fifth too high. The moduli are Voigt's averages, an upper bound. Neighbours are counted within 1.32 times the cation's usual distance to its three nearest anions, and their means are over the cations. The mean bond length averages each kind of bond's median. The formation energy is from the elements' crystals and molecules, whose runs had their own cutoff and k-meshes, with no correction. The electrons' responses are plain r²SCAN's. The spectrum is of independent electrons on a finer mesh, with the empty bands raised by HSE06's shift. Tauc's line is fitted where α is 30,000 to 200,000 per cm, and no gap is given where it ends well below the cells' lowest transitions. The index is at 633 nm, from ε∞ in a finite field, with that spectrum's dispersion.", "check_against_measurements": {"summary": "Against measurements on dense films and bulk glasses of oxides and oxynitrides, this method's mean error, and its root-mean-square error in a change, were: density 1% low and 5% (45 cases); Young's modulus 18% low and 21% (29 cases); index 1% high and 3% (34 cases); dielectric constant κ 3% low and 37% (76 cases); Tauc gap 13% low and 23% (31 cases, and 1 with no value). Over amorphous materials of all sorts, they were 1% high and 2% for 50 bond lengths, and 1% high and 13% for 53 coordination numbers. No formation energy or thermal conductivity was compared.", "properties": {"density": {"bar": "met", "least_change_taken_as_resolved": "12%"}, "Young's modulus": {"bar": "missed, with an error in a change of 21% (23% among films), against a bar of 11% and 64% for predicting no change", "least_change_taken_as_resolved": "26%"}, "refractive index": {"bar": "missed, with an error in a change of 4.1% among films, against a bar of 3.5% and 19% for predicting no change", "least_change_taken_as_resolved": "7%"}, "dielectric constant κ": {"bar": "missed, with an error in a change of 37% (45% among films), against a bar of 15% and 90% for predicting no change", "least_change_taken_as_resolved": "57%"}, "mean bond length": {"bar": "missed, with an error in a change of 2.7% among films, against a bar of 2% and 22% for predicting no change", "least_change_taken_as_resolved": "4%"}, "mean coordination number": {"bar": "missed, with an error in a change of 13% (15% among films), against a bar of 10% and 69% for predicting no change", "least_change_taken_as_resolved": "17%"}}}, "atoms_in_the_cell": {"Al": 11, "In": 17, "O": 61, "Sn": 8, "Zn": 3}, "density_g_per_cm3": 5.976, "youngs_modulus_gpa": 121.007, "mean_coordination": 5.308, "mean_bond_length_angstrom": 2.045, "formation_energy_ev_per_atom": -2.148, "bulk_modulus_gpa": 107.117, "shear_modulus_gpa": 46.125, "failures": [], "structure_from_the_learned_potential": {"cubic_cell_side_angstrom": 10.687, "positions_angstrom": {"Al": [[8.259, 5.353, 4.568], [5.275, 5.876, 5.903], [7.06, 1.074, 2.286], [5.752, 7.166, 9.323], [10.008, 0.714, 2.072], [2.226, 4.834, 5.4], [5.504, 5.22, 3.06], [8.531, 10.482, 4.861], [4.557, 2.416, 1.856], [6.444, 2.404, 10.168], [7.372, 0.696, 7.807]], "In": [[7.785, 9.935, 10.4], [1.184, 3.545, 2.904], [10.517, 7.477, 5.598], [4.285, 3.274, 7.881], [5.877, 9.139, 4.081], [7.504, 4.756, 7.552], [0.908, 10.06, 4.201], [0.576, 4.865, 7.883], [1.462, 1.884, 10.367], [3.899, 4.97, 0.198], [9.475, 2.549, 5.216], [7.305, 8.204, 6.845], [10.587, 9.668, 7.907], [8.724, 7.128, 2.171], [6.265, 2.601, 4.899], [2.353, 7.023, 2.727], [0.499, 5.322, 0.228]], "O": [[4.764, 1.834, 3.499], [7.212, 6.895, 8.483], [2.051, 4.162, 0.992], [7.887, 3.83, 5.6], [6.219, 9.959, 7.459], [1.745, 8.128, 4.639], [9.281, 5.165, 8.633], [5.312, 4.583, 4.661], [5.683, 6.181, 0.09], [0.688, 5.634, 6.012], [3.171, 1.712, 1.008], [5.304, 7.716, 5.712], [8.046, 1.044, 6.108], [7.772, 8.913, 5.033], [3.435, 6.109, 5.863], [4.754, 1.993, 6.231], [7.452, 2.675, 8.371], [5.427, 4.956, 7.443], [2.0, 8.581, 7.45], [10.176, 9.683, 5.685], [1.843, 0.579, 5.95], [2.897, 1.925, 8.737], [9.307, 6.729, 4.123], [9.768, 0.914, 3.925], [7.488, 2.582, 3.1], [0.526, 0.799, 8.652], [5.006, 3.448, 9.858], [6.924, 8.163, 2.339], [10.372, 2.516, 1.76], [4.315, 7.589, 8.427], [4.76, 4.133, 1.922], [7.018, 0.201, 3.779], [9.71, 4.129, 3.76], [2.191, 3.02, 4.663], [9.225, 5.384, 0.979], [10.099, 9.544, 2.619], [3.299, 7.088, 0.528], [4.581, 6.752, 2.897], [6.423, 0.751, 9.464], [2.003, 8.932, 1.988], [4.747, 9.611, 2.138], [1.974, 5.301, 3.666], [9.021, 8.218, 0.21], [9.555, 7.833, 7.48], [0.666, 0.265, 0.853], [0.464, 6.956, 1.594], [4.046, 9.889, 5.021], [7.903, 3.119, 0.223], [8.402, 0.476, 1.293], [7.251, 6.162, 5.873], [2.249, 0.596, 3.222], [0.704, 8.596, 9.701], [7.319, 5.314, 2.968], [1.736, 5.981, 9.308], [10.497, 2.969, 6.918], [0.318, 3.49, 9.65], [5.892, 1.612, 1.094], [3.37, 9.773, 10.153], [6.046, 8.719, 10.252], [8.672, 10.375, 8.584], [2.386, 3.867, 7.049]], "Sn": [[2.576, 7.931, 9.361], [8.63, 3.773, 1.986], [3.339, 8.185, 6.026], [1.466, 1.941, 7.32], [3.401, 1.217, 4.828], [3.076, 10.463, 1.443], [0.254, 8.867, 0.917], [5.242, 7.838, 1.28]], "Zn": [[4.987, 10.085, 9.028], [9.047, 7.047, 9.236], [9.125, 3.176, 9.384]]}}, "structure_relaxed_by_dft": {"cubic_cell_side_angstrom": 10.669, "positions_angstrom": {"Al": [[8.253, 5.342, 4.559], [5.264, 5.862, 5.895], [7.031, 1.075, 2.283], [5.743, 7.156, 9.293], [9.98, 0.715, 2.066], [2.223, 4.824, 5.395], [5.497, 5.208, 3.063], [8.518, 10.468, 4.854], [4.541, 2.424, 1.848], [6.43, 2.399, 10.142], [7.355, 0.704, 7.791]], "In": [[7.755, 9.916, 10.385], [1.18, 3.531, 2.903], [10.5, 7.465, 5.594], [4.288, 3.258, 7.868], [5.871, 9.119, 4.067], [7.491, 4.75, 7.542], [0.904, 10.048, 4.198], [0.582, 4.85, 7.877], [1.467, 1.864, 10.341], [3.881, 4.969, 0.187], [9.48, 2.551, 5.209], [7.303, 8.187, 6.823], [10.561, 9.651, 7.898], [8.712, 7.126, 2.172], [6.28, 2.569, 4.901], [2.347, 7.012, 2.734], [0.502, 5.314, 0.237]], "O": [[4.76, 1.835, 3.488], [7.206, 6.876, 8.467], [2.053, 4.167, 1.009], [7.889, 3.823, 5.596], [6.215, 9.939, 7.436], [1.742, 8.115, 4.634], [9.272, 5.15, 8.621], [5.306, 4.561, 4.662], [5.666, 6.167, 0.075], [0.677, 5.616, 6.003], [3.158, 1.717, 1.002], [5.301, 7.697, 5.7], [8.021, 1.054, 6.093], [7.769, 8.893, 5.006], [3.426, 6.099, 5.857], [4.752, 1.978, 6.223], [7.423, 2.666, 8.354], [5.413, 4.956, 7.442], [1.988, 8.564, 7.435], [10.148, 9.683, 5.684], [1.85, 0.565, 5.944], [2.918, 1.893, 8.723], [9.304, 6.713, 4.112], [9.752, 0.916, 3.914], [7.474, 2.583, 3.084], [0.537, 0.788, 8.648], [4.997, 3.45, 9.841], [6.913, 8.152, 2.324], [10.349, 2.512, 1.755], [4.307, 7.594, 8.4], [4.756, 4.136, 1.913], [6.993, 0.214, 3.783], [9.699, 4.126, 3.749], [2.19, 3.009, 4.665], [9.203, 5.384, 0.965], [10.071, 9.526, 2.621], [3.292, 7.091, 0.534], [4.578, 6.744, 2.9], [6.396, 0.748, 9.444], [1.998, 8.921, 1.987], [4.744, 9.599, 2.128], [1.977, 5.282, 3.661], [8.998, 8.208, 0.213], [9.538, 7.817, 7.472], [0.649, 0.265, 0.85], [0.46, 6.945, 1.6], [4.038, 9.873, 5.002], [7.893, 3.11, 0.213], [8.372, 0.475, 1.295], [7.244, 6.152, 5.859], [2.24, 0.607, 3.213], [0.689, 8.564, 9.687], [7.308, 5.304, 2.965], [1.755, 5.965, 9.301], [10.48, 2.949, 6.928], [0.335, 3.481, 9.642], [5.874, 1.613, 1.085], [3.343, 9.764, 10.127], [6.022, 8.703, 10.229], [8.662, 10.375, 8.578], [2.389, 3.862, 7.045]], "Sn": [[2.566, 7.92, 9.343], [8.619, 3.772, 1.973], [3.338, 8.175, 6.015], [1.479, 1.927, 7.313], [3.399, 1.216, 4.815], [3.076, 10.449, 1.441], [0.25, 8.855, 0.918], [5.23, 7.822, 1.272]], "Zn": [[4.957, 10.08, 8.993], [9.034, 7.03, 9.238], [9.12, 3.167, 9.364]]}}, "run_times": ["melt and quench on the learned potential PET-MAD-S 1.6 (with VASP's single points, to correct its pressure), 6 runs (100 to 103 atoms): 3,313 to 5,605 s each on 16 vCPUs (AMD EPYC).", "r²SCAN+rVV10 relaxation in VASP, 6 runs (100 to 103 atoms): 839 to 3,985 s each on 16 vCPUs (AMD EPYC, Intel Xeon).", "r²SCAN response to a field in VASP, 4 runs (100 to 103 atoms): 1,106 to 2,944 s each on 16 vCPUs (AMD EPYC, Intel Xeon).", "r²SCAN+rVV10 force constants in VASP, 4 runs (100 to 103 atoms): 1,399 to 1,808 s each on 16 vCPUs (AMD EPYC).", "r²SCAN+rVV10 elastic constants in VASP, 6 runs (100 to 103 atoms): 2,455 to 3,553 s each on 16 vCPUs (AMD EPYC).", "HSE06 levels in VASP, 4 runs (100 to 103 atoms): 179 to 409 s each on 16 vCPUs (AMD EPYC, Intel Xeon).", "r²SCAN optical spectrum in VASP, 4 runs (100 to 103 atoms): 1,106 to 2,270 s each on 16 vCPUs (AMD EPYC, Intel Xeon)."]}